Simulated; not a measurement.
{"property": "migration barrier, by several methods", "host": "SiO2", "host_structure": "α-quartz", "defect": "interstitial H", "charge": -1, "unpaired_electrons": 0, "definition": "The highest point of the lowest path that was found on which the guest can travel without end in at least one direction, counted from the defect's lowest form (a form is a relaxed local minimum), at a fixed charge and spin. As for diffusion in equilibrium, the path needn't pass through that form, though a guest that starts there has to get out of it first. The guest may take a host atom's site while that atom stays beside it (within 3.3 Å for the lowest form, unless the path has a lower one, and about 4.7 Å on the way, or 0.3 Å more in the larger cell). It leaves out the energy to form the defect, and any trapping at others. That path is r²SCAN's, for travel along [0 0 1]. A rough first look in r²SCAN tried the charges +1 and −1. This one was taken as the lowest of those over part of the gap. It needn't be the stable one at a given Fermi level.", "in_every_method": "The structures are r²SCAN's, in fixed supercells on the host's r²SCAN lattice, and the other methods' values are at those. A method shares the doubts of those that it builds on. There is no zero-point, thermal or spin–orbit term, and the two functionals have no added dispersion term. The values are for supercells with no spin polarisation, and a state with opposite moments on two parts of the defect can be lower. A charged cell has a uniform background, and no correction, which would nearly cancel in a barrier.", "check_against_measurements": "The only measured barriers of interstitials in oxides were of H, Li and He in TiO₂, SnO₂ and In₂O₃. The methods agreed far better with each other than with those. The search can miss a lower form or path, which no later method would mend, and a measured barrier can include trapping or be along a harder direction.", "methods": [{"method": "r²SCAN", "program": "dft", "how": "Plane-wave PAW DFT, on the host's r²SCAN lattice, with the supercell fixed and all atoms free. Forms were relaxed from many starts and joined by climbing-image elastic bands, in r²SCAN at 420 eV, in 72 sites with one mean-value k-point. The search then went on from its low forms and hops in 243 sites with the Γ point. In all it took 100 relaxations and 71 bands in r²SCAN. r²SCAN's barrier is from single points on the deciding structures, at 520 eV with one mean-value k-point. Those runs were made earlier, and aren't among the times below.", "known_error": "It missed 5 measured barriers in oxides by 0.42 eV on average (at worst 1.16 too low).", "barrier_eV": 0.29}, {"method": "HSE06", "program": "dft", "how": "r²SCAN's value, plus the change from r²SCAN to HSE06 in self-consistent single points, in 72 sites at 520 eV with one mean-value k-point.", "known_error": "It missed 5 measured barriers in oxides by 0.44 eV on average (at worst 1.17 too low).", "barrier_eV": 0.26}, {"method": "RPA+ on r²SCAN's orbitals", "program": "dft", "how": "r²SCAN's value, plus the change from r²SCAN to exact exchange with random-phase correlation and a local short-range correction, evaluated once on r²SCAN's orbitals. That is for the whole cell of 72 sites at 500 eV, without the cores' correlation, at the one k-point (½, ½, 0).", "known_error": "It missed 5 measured barriers in oxides by 0.47 eV on average (at worst 1.16 too low). Another k-point moved its change by up to 0.24 eV in a test with a small gap, and by 0.03 or less in four others.", "barrier_eV": 0.33, "each_run_with_its_scf": ["9.2 minutes on 32 vCPUs, with 14 GiB", "8.0 minutes on 32 vCPUs, with 14 GiB"]}, {"method": "RPA+ on HSE06's orbitals", "program": "dft", "how": "HSE06's value, plus the change from HSE06 to exact exchange with random-phase correlation and a local short-range correction, evaluated once on HSE06's orbitals. That is for the whole cell of 72 sites at 500 eV, without the cores' correlation, at the one k-point (½, ½, 0).", "known_error": "It missed 5 measured barriers in oxides by 0.47 eV on average (at worst 1.16 too low). Other k-points moved its change by up to 0.05 eV in five hops in Si and Ge.", "barrier_eV": 0.33, "each_run_with_its_scf": ["8.8 minutes on 32 vCPUs, with 17 GiB", "9.4 minutes on 32 vCPUs, with 17 GiB"]}, {"method": "CCSD(T) embedded in RPA+", "program": "dft", "how": "The value in RPA+ on HSE06's orbitals, plus the change when coupled cluster with singles, doubles and perturbative triples replaces it for 58 electrons on and around 1 H, 7 O and 2 Si, in the same cell and at the same k-point. It keeps about 8 to 11 virtual natural orbitals for each occupied one, with an MP2 correction for more. The rest of the crystal stays in RPA+.", "known_error": "It missed 5 measured barriers in oxides by 0.46 eV on average (at worst 1.13 too low). A larger region or more virtual orbitals moved it by up to 0.03 eV in five simple closed-shell hops.", "barrier_eV": 0.33, "each_run_with_its_scf_and_rpa": ["23.5 minutes on 32 vCPUs, with 36 GiB", "23.5 minutes on 32 vCPUs, with 35 GiB"]}], "warnings_in_those_runs": {"correlation_precision": "With these settings, the correlated method runs partly below double precision."}, "structures": {"about": "r²SCAN's places in the smaller cell, in Å, of the atoms near the change, at the minimum and then at the saddle, where like atoms are paired by nearness. The saddle needn't lie beside the minimum, so the arrows needn't show a single hop, and an atom's periodic image may be nearer to the guest than the place that is shown. A star marks CCSD(T)'s region.", "unit_cell_ang": [[4.921, 0.0, 0.0], [-2.46, 4.262, 0.0], [0.0, 0.0, 5.416]], "supercell_ang": [[9.842, 0.0, 0.0], [-4.921, 8.523, 0.0], [0.0, 0.0, 10.833]], "atoms": ["H* 0.00 0.00 0.00 → 0.70 0.47 0.20", "O* 1.05 2.06 0.04 → 0.91 2.59 0.12", "Si* -0.36 1.37 -0.54 → -0.33 1.72 -0.54", "Si* 2.03 1.49 1.17 → 1.76 1.46 1.04", "O* 1.61 0.12 1.91 → 1.63 0.21 2.14", "O* -1.56 1.42 0.62 → -1.53 1.24 0.49", "O* -0.34 0.70 -2.09 → -0.28 0.72 -1.86", "O* 2.15 2.60 2.34 → 2.13 2.59 2.25", "O* -0.91 2.89 -1.24 → -1.08 3.02 -1.27", "O* 1.55 -1.23 -1.54 → 1.53 -1.18 -1.45", "O 3.48 1.20 0.51 → 3.20 1.14 0.31", "Si 0.53 -0.55 -2.60 → 0.55 -0.48 -2.52", "O -1.54 -2.32 -0.03 → -1.49 -2.23 -0.03", "O -0.37 -1.62 2.27 → -0.38 -1.57 2.28", "Si -0.47 -2.73 1.10 → -0.47 -2.70 1.13", "Si 0.56 -0.50 2.96 → 0.53 -0.48 3.05", "O 0.93 5.51 0.54 → 0.98 5.60 0.57", "O 0.96 -2.96 0.41 → 0.98 -2.94 0.48", "O -1.10 4.39 1.78 → -1.05 4.41 1.81", "O 1.95 4.86 -1.82 → 2.00 4.90 -1.77", "O 3.84 3.11 -1.33 → 3.90 3.12 -1.31"]}, "run_times": ["r²SCAN single point, in the DFT code, 2 runs (73 atoms): 6 to 7 s each on 16 vCPUs (AMD EPYC).", "HSE06 single point, in the DFT code, 2 runs (73 atoms): 28 to 31 s each on 16 vCPUs (AMD EPYC).", "RPA+ single point on r²SCAN's orbitals, in the DFT code, 2 runs (73 atoms): 480 to 556 s each on 32 vCPUs (AMD EPYC, Intel Xeon).", "RPA+ single point on HSE06's orbitals, in the DFT code, 2 runs (73 atoms): 526 to 567 s each on 32 vCPUs (AMD EPYC).", "CCSD(T) within RPA+ single point on HSE06's orbitals, in the DFT code, 2 runs (73 atoms): 1,410 s each on 32 vCPUs (AMD EPYC)."]}